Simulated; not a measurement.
{"formula": "Y2PdAu3Ge4", "space_group": "P-4m2", "property": "electric field gradients and quadrupole couplings", "method": {"name": "r²SCAN", "program": "our DFT code", "known_error": "These runs use's own PAW data, which differ from the ground state's."}, "notes": ["The gradients are for atoms at rest. Vzz is the tensor's principal value of largest size. A coupling is the size of eQVzz/h, for the isotope's tabulated quadrupole moment Q (Stone, IAEA, INDC(NDS)-0833, 2021). A site's number counts its element's sites in the structure's order.", "Spin–orbit coupling is left out, which can move the gradients at and beside Au. In our tests it moved some heavy elements' by next to nothing, and Bi's in Bi₂Se₃ by over half."], "caution": "Some of these results are doubtful; see the notes after them.", "structure": {"cell": {"a": 4.2, "c": 11.084}, "sites": [["Y", "2g", 0, 0.5, 0.2301], ["Pd", "1a", 0, 0, 0], ["Au", "1b", 0.5, 0.5, 0], ["Au", "2g", 0, 0.5, 0.6453], ["Ge", "1c", 0.5, 0.5, 0.5], ["Ge", "1d", 0, 0, 0.5], ["Ge", "2g", 0, 0.5, 0.8679]], "relaxed_in": "r²SCAN", "starting_structure": "a calculated one from the Alexandria database"}, "values": {"sites": {"Y": {"Vzz_1e21_V_per_m2": 2.86, "asymmetry": 0.17}, "Pd": {"Vzz_1e21_V_per_m2": -0.9, "asymmetry": 0.0, "isotope": "105Pd", "quadrupole_coupling_size_MHz": 14.3, "highest_NQR_line_MHz": 4.29}, "Au1": {"Vzz_1e21_V_per_m2": -6.76, "asymmetry": 0.0, "Vzz_axis": "along c", "isotope": "197Au", "quadrupole_coupling_size_MHz": 89.5, "highest_NQR_line_MHz": 44.7}, "Au2": {"Vzz_1e21_V_per_m2": -13.0, "asymmetry": 0.02, "Vzz_axis": "along c (towards a neighbouring Ge)", "isotope": "197Au", "quadrupole_coupling_size_MHz": 172, "highest_NQR_line_MHz": 86.1}, "Ge1": {"Vzz_1e21_V_per_m2": -6.27, "asymmetry": 0.0, "isotope": "73Ge", "quadrupole_coupling_size_MHz": 29.7, "highest_NQR_line_MHz": 4.95}, "Ge2": {"Vzz_1e21_V_per_m2": -6.4, "asymmetry": 0.0, "isotope": "73Ge", "quadrupole_coupling_size_MHz": 30.3, "highest_NQR_line_MHz": 5.05}, "Ge3": {"Vzz_1e21_V_per_m2": -1.92, "asymmetry": 0.04, "isotope": "73Ge", "quadrupole_coupling_size_MHz": 9.08, "highest_NQR_line_MHz": 1.51}}}, "ground_state": {"method": "r²SCAN", "program": "our DFT code", "energy_above_hull_meV_per_atom": 80, "magnetic_order": "none"}, "notes_on_the_results": {"notes": ["By Löwdin's projections in our DFT code, Au1's d orbitals hold 9.57 electrons, and dxy + dx²−y² − (dxz + dyz)/2 − dz² is +0.04, with z along the axis of Vzz; Au2's d orbitals hold 9.53 electrons, and dxy + dx²−y² − (dxz + dyz)/2 − dz² is +0.04, with z along the axis of Vzz. These counts move charge from anions to cations, so they compare only between sites with like neighbours, and to about 0.03 electron. A positive imbalance makes Vzz more positive, but uneven p orbitals, which aren't counted, often outweigh it.", "The gradient at Pd is what is left of large parts that cancel. In our repeats of gradients over 0.3 × 10²¹ V/m² that passed our other checks, our DFT code's and VASP's sizes differed by over a quarter at 3 of 36 sites of Pd.", "The gradient at Au1 and Au2 is less sure than the known error says. Those of linear gold(I) were 11 to 38% too small, and those of square-planar gold(III) up to 1.9 mm/s off, most of all where the measured one is near zero.", "At Y, Pd, Ge1, Ge2 and Ge3, a coarser mesh of k-points may change the gradient by up to a quarter, or by 0.04 × 10²¹ V/m² where it is small."]}, "run_times": {"this_property": ["Our DFT code, r²SCAN single point with electric field gradients (10 atoms, 1,960 k-points): 2.2 min on 4 vCPUs (Intel Xeon).", "Our DFT code, r²SCAN single point with electric field gradients on a coarser k-mesh as a check (10 atoms, 968 k-points): 50 s on 4 vCPUs (Intel Xeon).", "Our DFT code, r²SCAN single point (10 atoms, 432 k-points): 37 s on 4 vCPUs (AMD EPYC).", "Together these used 15 vCPU-minutes."]}}